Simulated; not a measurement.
{"film": "amorphous InGaZnO₄ (cooled at 3 K/ps)", "defect": "an oxygen vacancy", "method": "Plane-wave PAW DFT in VASP 6.6.1, with the potentials In_d, Ga_d_GW, Zn, O and H, at 450 eV, in a periodic amorphous cell of about 72 metal atoms, made self-consistent at the one k-point (¼, ¼, ¼). Each run begins with a rough one in PBEsol, which in a charged cell gives a BRMIX warning, as it starts from neutral atoms. Every run is a single point at a structure that r²SCAN relaxed in our DFT code, in a cell that a learned potential had quenched. A defect's structure is a minimum from a search about one site. It needn't be the lowest there, nor its charge the stable one. The cell has one defect for about 100 O, and a uniform background cancels any charge. Its O are matched to the perfect film's by the least movement, which also names any vacant site, and a distance from the defect is from the nearest of that site and its H. r²SCAN and LAK are meta-GGAs, and HSE06 is a screened hybrid. A shift is a core electron's binding energy, as XPS sees it, less its element's mean in the perfect cell. An initial-state shift has no hole, and is that of the depth of r²SCAN's 1s level, for the metals too. A shift with the hole comes from the cost in total energy of taking an electron from one atom's O 1s, In 3d, Ga 2p or Zn 2p shell and out of the cell, while the valence electrons relax, without spin, and the atoms and the other core electrons are held. That cost less the 1s level's depth is set against its mean over eight O, or two atoms of that metal, drawn at random from the perfect cell, and the difference is added to the initial-state shift. A defect's cell is aligned with the perfect one on the levels of the half of the atoms that lie furthest from the defect. The atoms described are any hydroxyl's O, the nearest metal to any H on metal and, where electrons are trapped, the nearby metal or pair of metals whose spheres gain most s electrons in r²SCAN. Beside an H, those must also match the metals that hold the electrons in our DFT code. If that leaves no O or no metal, the most changed one is added, which is that within 4 Å whose 1s level the defect moves most, up or down. In, Ga and Zn count as bonded to O within 2.65, 2.35 and 2.5 Å, and to H within 2.45, 2.2 and 2.25, and H to O within 1.3.", "film's_making": "The film is modelled by 8 cubic, periodic and stoichiometric cells of 168 atoms, with no surface and no hydrogen of their own. A learned potential cooled each from a melt, at 3 K/ps from 1,900 to 700 K, at no pressure. r²SCAN relaxed the cells to zero pressure, though a cube keeps a shear stress of about 1 GPa, and aged them: it put a vacancy (neutral, and +2) or a proton at each O, or a hydride beside each metal atom, relaxed, undid that and relaxed again, and kept any form that was over 0.04 eV lower with no O–O or metal–metal bond. A wider search can still find lower ones. A sputtered or ALD film isn't made so, and its structure may differ.", "known_errors": "An initial-state shift can have the wrong sign beside a defect: in our first 450 or so defects, r²SCAN's hole added 0.4 to 1.0 eV at a hydroxyl, and took 0.3 to 1.0 eV from a metal with trapped electrons, 0.2 ± 0.1 from a hydride's metal and 0.1 ± 0.2 from an O beside a vacancy. Beside a charged defect that was alone, with no free carriers, the shifts would be roughly 0.2 eV higher for each positive charge and lower for each negative one, which can be 100% of them, and that isn't added. The few drawn atoms leave the zero of the shifts with a hole unsure by about 0.04 eV, or 8% of a shift of 0.5 eV. In five defects' cells, a cutoff of 600 eV or four k-points moved r²SCAN's shifts by at most 0.01 eV, or 2% of their mean size. Between gases, such shifts were within about 5% of those of PySCF with all electrons, though each metal had only two or three gases. No larger cell was tried, and no second code has repeated a film.", "lab_check": "Against hydroxyls' measured O 1s shifts in eight crystalline hydroxides and oxyhydroxides, r²SCAN's were 14% (0.16 eV) off on average, mostly too small, which passes our bar of 25%. LAK's and HSE06's were 12% off. In amorphous InGaZnO₄, ZnGa₂O₄ and ZnAl₂O₄, seven separations of O 1s from a metal's line, less the same in that metal's own oxide, were 92% (0.23 eV) off in r²SCAN, which misses that bar, though the sources themselves scatter by 0.1 to 0.3 eV. The shifts of metal–metal bonds in GaSe and InSe had the right sign and were 33% too small, but are too few for a test. No shift at a vacancy or a hydride was checked.", "series": "XPS shifts: oxygen vacancies in amorphous InGaZnO₄ (cooled at 3 K/ps)", "cell": {"name": "cell 8, site 166", "atoms_with_no_defect": "In24 Ga24 Zn24 O96", "side_Å": 12.8, "film's_density_g/cm³": 5.88}, "charge": "+2", "metals_about_the_vacant_site_in_the_perfect_film": "In3", "atoms_within_4_Å_of_the_defect_or_described_below,_by_their_numbers_in_this_cell,_xyz_in_Å": "the vacant site: 0.00 0.00 0.00; O 155: -0.18 -0.17 -1.64; In 12: -1.31 -1.37 -0.22; O 130: 1.09 1.90 0.49; In 16: 1.66 0.79 -1.36; In 8: -0.85 1.59 1.47; O 157: -2.11 -0.03 1.29; O 153: 0.33 -2.74 0.30; O 127: 1.83 -0.98 2.04; Ga 37: 2.23 0.87 1.74; O 72: -1.73 2.60 -0.35; O 165: 3.17 0.44 0.12; O 88: 0.65 1.15 2.95; O 90: -2.82 -0.40 -1.70; Ga 39: -1.41 -0.89 -3.04; Ga 34: 1.94 -2.62 1.20; Ga 27: 0.64 -0.62 3.49; O 146: -1.33 -2.59 -2.28; O 163: 1.11 2.64 -2.34; Ga 24: -0.58 3.32 -1.64; O 113: 2.66 -0.53 -2.69; O 139: -0.99 -1.30 3.55; In 23: -3.14 1.69 -1.61; O 137: -2.32 -3.23 0.24", "atoms": [{"line": "O 1s of atom 130", "is": "the most changed O within 4 Å", "neighbours_(and_how_many_O_each_metal_has)": "Ga at 1.90 Å (4 O), Ga at 1.98 Å (5 O), In at 2.20 Å (5 O), In at 2.23 Å (5 O)", "from_the_defect_Å": 2.24, "in_the_perfect_film": "Ga at 1.81 Å (4 O), Ga at 1.94 Å (5 O), In at 2.29 Å (6 O), In at 2.29 Å (6 O)", "moved_from_there_Å": 0.26, "initial-state_shift_in_r²SCAN_eV": 0.79, "of_which_the_change_from_the_perfect_film_eV": 1.03, "shift_with_the_hole_eV": {"r²SCAN": 0.87, "LAK": 0.88, "HSE06": 0.91}}, {"line": "In 3d of atom 8", "is": "the most changed metal within 4 Å", "neighbours": "O at 2.06, 2.06, 2.15, 2.20 and 2.26 Å; nearest metal Ga at 3.17 Å", "from_the_defect_Å": 2.33, "in_the_perfect_film": "O at 2.14, 2.15, 2.15, 2.18, 2.25 and 2.29 Å; nearest metal Ga at 3.10 Å", "moved_from_there_Å": 0.18, "initial-state_shift_in_r²SCAN_eV": 0.15, "of_which_the_change_from_the_perfect_film_eV": 0.59, "shift_with_the_hole_eV": {"r²SCAN": 0.12, "LAK": 0.1, "HSE06": 0.13}}], "other_atoms_within_4_Å": {"columns": "the atom (and its neighbours), its distance from the defect in Å, its initial-state shift in r²SCAN, and the change in that from the perfect film, in eV", "rows": ["O 155 (In2Ga, was InGa2Zn) 1.65 -0.10 0.26", "In 12 (6 O) 1.90 0.22 0.08", "In 16 (5 O, was 6 O) 2.29 0.48 0.36", "O 157 (In2Zn, was In2Zn2) 2.47 0.11 0.30", "O 153 (In2Ga, was In2GaZn) 2.77 -0.03 0.07", "O 127 (Ga3) 2.91 0.16 0.33", "Ga 37 (5 O) 2.96 0.24 0.36", "O 72 (In2GaZn) 3.14 0.42 0.20", "O 165 (InGa2) 3.20 0.19 0.39", "O 88 (InGa2) 3.23 -0.23 0.34", "O 90 (In3Ga) 3.32 -0.08 -0.07", "Ga 39 (5 O) 3.47 0.15 0.20", "Ga 34 (4 O) 3.48 0.07 0.06", "Ga 27 (4 O) 3.61 -0.26 0.14", "O 146 (In2GaZn) 3.69 -0.14 -0.32", "O 163 (InGa2Zn) 3.70 0.82 0.36", "Ga 24 (5 O) 3.75 0.23 0.17", "O 113 (In2Zn2) 3.82 0.65 0.28", "O 139 (InGaZn) 3.91 -0.58 -0.02", "In 23 (6 O) 3.92 0.21 0.18", "O 137 (In3Ga) 3.98 0.30 -0.22"]}, "initial-state_shifts_in_r²SCAN_of_the_cell's_95_O": {"mean_change_from_the_perfect_film_of_the_14_within_4_Å_eV": 0.21, "greatest_eV": {"here": 0.83, "at_the_same_sites_in_the_perfect_film": 0.76}, "number_over_+0.8_eV": {"here": 2, "at_the_same_sites_in_the_perfect_film": 0}}, "rough_addition_to_the_shifts_beside_the_defect_if_it_were_alone,_with_no_background_or_free_carriers,_as_a_point_charge_in_the_film's_calculated_static_permittivity_eV": 0.41, "mean_seconds_for_one_hole_on_16_vCPUs,_with_the_last_two_starting_from_r²SCAN's_orbitals": {"the start in PBEsol": 270, "r²SCAN": 476, "LAK": 572, "HSE06": 3378}, "run_times": ["r²SCAN ground state, with core levels and field gradients, in VASP, 2 runs (167 to 168 atoms): 799 to 847 s each on 16 vCPUs (AMD EPYC, Intel Xeon).", "single points with a core hole in r²SCAN, then LAK, then HSE06, in VASP, 2 runs (167 atoms): 3,966 to 5,427 s each on 16 vCPUs (AMD EPYC).", "LAK ground state, with core levels and field gradients, in VASP (167 atoms): 1,337 s on 16 vCPUs (AMD EPYC).", "HSE06 ground state, with core levels and field gradients, in VASP (167 atoms): 3,074 s on 16 vCPUs (Intel Xeon)."]}